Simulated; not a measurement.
{"formula": "C2H10N2O6P2Zn2", "space_group": "P2_1/c", "property": "point defect", "of": {"defect": "O vacancy", "site": ["O", "4e", 0.4042, 0.5404, 0.7151]}, "method": {"name": "r²SCAN+rVV10 supercell at one k-point, searched from several starting structures in PBEsol, corrected for its size, and set against HSE06's band edges", "program": "VASP 6.6.1, with our DFT code for the band edges and the permittivity, and pydefect 0.10.1 for the correction", "known_error": "Seven anion vacancies' levels were 0.6 eV from measured ones on average; formation energies were 0.5 eV off for Schottky and Frenkel pairs, nearly all in halides, and a like calculation of neutral oxygen vacancies was 0.8 eV off."}, "notes": ["Charges from +2 to −2 were calculated, in a supercell of 96 atoms whose images lie 8.5 Å apart. There, at one mean-value k-point, away from Γ, VASP relaxed 19 defect structures with PBEsol, and then, with r²SCAN+rVV10, the best at each charge that the defect held. A relaxation stops, often at its first step in the second functional, once it is predicted to gain under 4 meV more in the first or 8 meV in the second, and that gain is counted. One that runs out of steps may have up to 50 meV left. The size correction (after Kumagai and Oba) uses a static permittivity of 4.1 to 5.3 by axis. Of three sites it is on the one that is lowest at a charge of 0, by 0.17 and 0.18 eV in PBEsol. Its other charges were started only there, and on another site its levels may differ.", "Only the nearest neighbours are listed, so longer bonds may be left out.", "The remaining notes are on the crystal's structure and ground state.", "The gap in r²SCAN+rVV10 is typically 20 to 30% too narrow, by our tests."], "caution": "Some of these results are doubtful; see the notes after them.", "structure": {"cell": {"a": 5.862, "b": 10.889, "c": 8.49, "beta": 118.88}, "sites": [["N", "4e", 0.1849, 0.1095, 0.4292], ["H", "4e", 0.0888, 0.1873, 0.4328], ["H", "4e", 0.1505, -0.0002, 0.7054], ["H", "4e", 0.141, 0.5818, 0.9278], ["H", "4e", 0.3524, 0.1076, 0.5506], ["H", "4e", 0.3836, 0.6423, 0.463], ["Zn", "4e", 0.276, 0.1203, 0.2317], ["C", "4e", 0.0305, 0.0005, 0.4224], ["P", "4e", 0.3071, 0.6541, 0.5958], ["O", "4e", 0.0101, 0.6658, 0.4998], ["O", "4e", 0.4042, 0.5404, 0.7151], ["O", "4e", 0.433, 0.7304, 0.2047]], "relaxed_in": "r²SCAN+rVV10", "starting_structure": "a measured one from the Crystallography Open Database"}, "values": {"stable_charges": null, "transition_levels": null, "formation_energy_with_fermi_level_at_valence_band_top_eV": null, "formation_energy_with_fermi_level_in_mid_gap_eV": null}, "ground_state": {"method": "r²SCAN+rVV10", "program": "our DFT code", "energy_above_hull_meV_per_atom": 76, "magnetic_order": "none"}, "notes_on_the_results": {"notes": ["The band edges are HSE06's, by our DFT code, 7.1 eV apart. Aligned by the mean electrostatic potential, HSE06's valence-band top lies 0.79 eV below r²SCAN+rVV10's, and its conduction-band bottom 0.53 eV above r²SCAN+rVV10's, whose gap is 5.77 eV with the supercell's settings. Unless it is said below, a deep level stays put while those edges move, so its depth changes by that edge's shift.", "The defect's levels aren't settled, since at a charge of −2 the whole cell rearranged. Started from the same rearrangement, the perfect supercell gains nothing that matters in PBEsol, so the rearrangement is the defect's own, and reaches too far for this cell.", "The study goes on without counting those runs of the defect, so none of the numbers below is settled. That leaves no calculated state at a charge of −2, though one there may be stable. It may lie far lower, so any formation energy below may be far too high, and any charge beyond those that were calculated is a guess. As the Fermi level rises through the gap, the defect's charge goes from +2 to 0, then −1. (+2/0) lies 2.06 eV above the valence-band top and 5.03 eV below the conduction-band bottom. It takes more than one electron at once (negative U), and there the charge +1 lies 0.57 eV higher. (0/−1) lies 6.14 eV above the valence-band top and 0.95 eV below the conduction-band bottom.", "At a charge of 0, its nearest P (at first 1.53 Å away) moves about 0.4 Å inwards. At a charge of −1, with one unpaired electron and 55% of the atoms' spin on one Zn, one O atom nearby moves 1.2 Å, to lie between two empty sites, and then has 1 P at 1.52 Å and 1 H at 1.63 Å. At a charge of +2, one H atom nearby moves 1.2 Å, and then has 1 P at 1.40 Å, while one other H atom moves 0.8 Å, and one O and one P have formed a bond of 1.63 Å.", "Formation energy, not settled: 1.26 eV with the Fermi level in mid-gap (−2.87 eV at the valence-band top and 0.31 eV at the conduction-band bottom), with a chemical potential, counted from the element at 0 K, of −3.30 eV for O, in equilibrium with elemental C, solid CH₄ from the Materials Project, solid ZnP₂ from the Materials Project, solid Zn₄P₆ON₁₂ from the Materials Project, solid NH₄ZnPO₄ and solid NH₄Zn₄(NH₃)(PO₄)₃ from the Materials Project. By these energies the crystal can't form from H₂, N₂ and O₂ at 1000 K and 1 bar (−0.71 eV for H, −1.03 eV for N and −1.10 eV for O), so, of the growths that its competing phases allow, the one that needs the least of those gases is taken, whether or not it is the best. Where the energy is below zero, the defect would form until it had moved the Fermi level. These energies put the crystal 76 meV per atom above its competing phases of other formulas, so it is taken as level with them, which narrows the chemical potentials' range or fixes them.", "At a charge of −1 the defect can capture a hole from the valence-band top, which frees 6.14 eV. Its luminescence isn't settled, since its levels aren't, so these numbers are only for information. The atoms then move, by 6.0 amu^½ Å in mass-weighted distance, and give 1.79 eV to phonons, so the emission peaks at 4.35 eV. Of that relaxation, 0.27 eV is the correction for the cell's size, mostly for the ions' polarisation beyond it. The motion and its forces are only those within the cell. By the forces that set off that motion, the phonons' mean energy is 51 meV, and so the Huang–Rhys factor is 35. That makes the band 0.71 eV wide at half its height in the cold, and 0.82 eV at 300 K. The two states' parabolas cross 2.6 eV up, which is the classical barrier to capture without light. Any error in HSE06's gap passes into these energies.", "These further numbers aren't settled. A state at a charge of −2 isn't counted, since the whole cell rearranged. If it is counted, then by r²SCAN+rVV10's own states, at +2, +1, 0, −1 and −2, (0/−2) lies 1.26 eV below the conduction-band bottom."]}, "run_times": {"this_property": ["Our DFT code, r²SCAN single point, 2 runs (48 atoms): 8 s (24 k-points) and 17 s (80 k-points) on 16 vCPUs (AMD EPYC).", "Our DFT code, r²SCAN single point with band energies, 2 runs (48 atoms, 24 k-points): 10 s (bands at 17 k-points) and 23 s (bands at 79 k-points) on 16 vCPUs (AMD EPYC).", "Our DFT code, HSE06 single point with band energies (48 atoms, 12 k-points, bands at 2 k-points): 3.9 min on 16 vCPUs (Intel Xeon).", "Our DFT code, r²SCAN single point with band energies (48 atoms, 40 k-points, bands at 4 k-points): 18 s on 16 vCPUs (Intel Xeon).", "Our DFT code, r²SCAN DFPT Γ-point phonons, permittivity and Born charges with their ground state (48 atoms, 24 k-points, further k-points of its own for the field's response): 2.9 min on 16 vCPUs (Intel Xeon).", "pydefect, finite-size charge corrections, 20 runs: 2 to 5 s each on 4 vCPUs, summing to 53 s.", "Its runs, timed or not, include those on the perfect crystal, and any on an element, but not those behind its hull of competing phases."]}}